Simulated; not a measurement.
{"material": "amorphous Zr₅₇Ir₂₆Ta₁₇", "nominal_atomic_percent": {"Ir": 26.0, "Ta": 17.0, "Zr": 57.0}, "how_its_cells_were_made": "The learned potential PET-MAD-S 1.6 cooled 6 melts of about 100 atoms (starting temperature 2500 to 2800 K) at 20 to 22 K/ps, with its pressure corrected to DFT's, to 45% of their starting temperature, and then to 300 K in a few ps. VASP, in r²SCAN at one k-point, without spin, then relaxed each glass's atoms and volume at 0 K. So fast a quench leaves more disorder than a real glass has, and the composition may really crystallise or unmix.", "cell": "Number 1 of 6. One cell's values scatter about the glass's.", "atoms_in_the_cell": {"Ir": 25, "Ta": 17, "Zr": 56}, "structure": {"method": "A learned potential's quench, relaxed in r²SCAN by VASP.", "cubic_cell_side_angstrom": 12.532, "positions_angstrom": {"Ir": [[8.44, 7.34, 2.11], [0.37, 3.9, 8.48], [1.96, 0.97, 10.77], [0.58, 4.22, 0.35], [10.44, 3.09, 5.15], [3.46, 4.76, 0.37], [6.86, 2.88, 3.87], [2.31, 0.43, 2.14], [0.05, 1.67, 3.53], [6.29, 1.57, 11.18], [12.28, 7.63, 3.57], [11.42, 10.49, 0.5], [6.88, 11.7, 6.39], [9.72, 11.41, 4.39], [9.98, 10.47, 10.47], [6.11, 9.06, 6.69], [11.86, 2.26, 10.67], [12.02, 7.82, 8.04], [4.57, 5.4, 8.79], [4.29, 11.87, 11.05], [1.13, 11.12, 6.32], [2.94, 0.72, 7.38], [3.95, 6.51, 3.77], [9.21, 7.47, 6.58], [5.08, 8.97, 4.12]], "Ta": [[12.44, 11.84, 10.9], [10.3, 2.82, 7.99], [6.59, 9.34, 2.14], [4.03, 6.55, 11.09], [2.89, 4.09, 4.54], [1.37, 6.55, 12.0], [5.43, 4.33, 5.55], [2.09, 3.11, 2.27], [6.34, 3.65, 8.3], [2.47, 8.83, 10.94], [10.4, 0.38, 9.23], [1.72, 8.84, 7.35], [0.59, 1.19, 8.46], [6.86, 6.84, 10.46], [4.87, 4.42, 2.46], [8.68, 4.93, 9.03], [8.71, 5.59, 11.96]], "Zr": [[11.99, 4.34, 3.3], [6.79, 6.64, 7.5], [3.75, 10.95, 3.04], [3.87, 1.92, 0.17], [5.9, 4.13, 11.37], [4.39, 8.51, 8.77], [5.51, 11.95, 0.91], [6.61, 12.01, 3.75], [2.03, 3.72, 10.67], [9.08, 10.72, 7.5], [11.09, 6.52, 0.92], [3.73, 8.17, 1.36], [11.42, 9.18, 5.68], [7.31, 1.9, 1.14], [2.02, 8.94, 4.32], [12.36, 11.52, 3.04], [7.28, 9.3, 9.31], [1.78, 6.04, 2.41], [9.67, 7.71, 9.36], [8.41, 4.6, 2.37], [1.01, 6.24, 5.68], [3.91, 7.02, 6.31], [2.42, 11.22, 9.16], [8.67, 8.74, 12.2], [8.39, 1.24, 5.54], [4.05, 10.68, 6.18], [0.33, 1.4, 0.59], [11.01, 5.5, 7.21], [11.35, 5.04, 10.46], [3.01, 3.75, 7.38], [6.68, 6.67, 4.23], [4.67, 1.63, 3.2], [12.1, 8.62, 10.94], [5.27, 1.47, 6.36], [7.76, 1.18, 8.49], [11.96, 10.6, 8.35], [7.75, 11.82, 10.98], [9.97, 1.38, 2.98], [10.53, 3.44, 0.58], [10.3, 9.19, 2.56], [8.67, 11.38, 1.71], [0.37, 3.03, 5.99], [8.24, 4.35, 6.0], [5.42, 9.38, 11.65], [2.14, 0.64, 4.89], [8.1, 9.34, 4.83], [11.34, 0.22, 6.02], [10.14, 0.4, 12.38], [5.54, 11.56, 8.73], [0.79, 8.83, 1.33], [6.19, 6.59, 0.77], [1.66, 6.41, 8.99], [8.89, 2.74, 10.8], [10.02, 6.46, 4.27], [4.28, 1.74, 9.44], [2.27, 11.19, 0.13]]}}, "density": {"method": "The volume that VASP's r²SCAN gave after the learned potential's quench.", "known_error": "Against 31 measured amorphous metals it was 3% high on average, and its root-mean-square error in a change was 9%.", "g_per_cm3": 11.0}, "resistivity": {"method": "Calculated by the Kubo–Greenwood formula, in r²SCAN without spin, by our plane-wave PAW DFT code, at 500 eV on a shifted 3×3×3 mesh. The formula's delta function is broadened to a half-width of 0.1 eV at 1/e of its height. The conductivity is averaged over the axes. The structure is VASP's relaxed one, with no thermal motion, so the temperature enters only by the Fermi function. Spin–orbit coupling, localisation beyond the cell, and a real sample's impurities, voids and surfaces are left out.", "known_error": "It narrowly missed our bar on 93 measured amorphous metals with under 40% of Mn, Fe and Co. It was about 10% low on average, and the root-mean-square error of the logarithm was 26% (32% among films), against 53% for one constant. By a split made afterwards, the 71 that are based on transition metals give 21% against 28%, with 83% of clearly different pairs in the right order, where our bar is 85%. All ten that measure over 300 µΩ cm came out at 0.4 to 0.7 of that. Only one of the 93 held nitrogen, and none was a boride or phosphide of an early transition metal.", "at_300_k_microohm_cm": 161.0, "at_other_broadenings_microohm_cm": {"0.05 eV": 165.0, "0.2 eV": 158.0, "0.4 eV": 153.0}, "notes_on_the_results": {"cautions": ["Among the checked alloys that were calculated at 100 to 200 µΩ cm, one constant did as well as this method (22%), so a small difference from another such alloy may not be real."]}}, "density_of_states": {"method": "Our sums over the same levels, in r²SCAN without spin, by our plane-wave PAW DFT code, each broadened by exp(−x²/s²) with s = 0.15 eV, and counting both spins.", "known_error": "It wasn't checked against measurements. A measured Sommerfeld coefficient is larger than the bare one, by the electrons' coupling to vibrations and spins.", "at_the_fermi_level_per_ev_and_atom": 0.89}, "run_times": ["r²SCAN ground state and Kubo–Greenwood sums in our DFT code (98 atoms): 466 s on 16 vCPUs (AMD EPYC)."]}